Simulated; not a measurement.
{"formula": "BaCaGeS4", "space_group": "P2_1/m", "property": "Seebeck coefficient against doping and temperature", "of": {"carriers": "electrons"}, "method": {"name": "Boltzmann equation at a constant relaxation time, on r²SCAN's bands with spin–orbit coupling and without rVV10", "program": "The DFT code and BoltzTraP2 26.3.1", "known_error": "In our only tests with gaps over 1 eV in r²SCAN, on three oxides and TiCoSb, whose gaps reach 2.2 eV, it fell short of all 14 measured coefficients, typically by a third."}, "notes": ["BoltzTraP2 interpolated the bands from 364 k-points that symmetry leaves distinct, and misses further points near the edges by about 1 meV.", "Each mass is that of one parabolic band with as many electrons and the same conductivity or Seebeck coefficient.", "The values without an axis are for grains of all orientations side by side. In so low a symmetry the axes are the conductivity's principal ones, which are found anew at each doping and temperature.", "While one sign of carrier conducts, the coefficient depends on how the relaxation time changes with energy, and not on its length. The second set of values has scattering in proportion to the density of states, which in doped crystals missed measurements by more, nearly always falling short, and sometimes had the wrong sign.", "The highest power factor is sought among the dopings of 10¹⁷ to 10²¹ per cm³ that give the coefficient the carriers' own sign, and leave the Fermi level within 0.5 eV of the gap.", "Doping only moves the Fermi level in the static crystal's bands, which is crude at 10²¹ per cm³. Phonon drag and polarons are left out, and whether the crystal can be so doped or so heated isn't calculated.", "The remaining notes are on the crystal's structure and ground state.", "The gap in r²SCAN+rVV10 is typically 20 to 30% too narrow, by our tests."], "structure": {"cell": {"a": 6.6, "b": 6.697, "c": 8.36, "beta": 107.79}, "sites": [["Ba", "2e", 0.2382, 0.25, 0.4342], ["Ca", "2e", 0.27, 0.25, 0.9452], ["Ge", "2e", 0.7217, 0.25, 0.8179], ["S", "2e", 0.9109, 0.25, 0.64], ["S", "2e", 0.9233, 0.25, 0.0789], ["S", "4f", 0.5004, 0.0051, 0.2319]], "relaxed_in": "r²SCAN+rVV10", "starting_structure": "a calculated one, made by putting other elements into a structure from the Materials Project or the Crystallography Open Database and relaxing it with the learned potential PET-OMat"}, "values": {"net_doping_per_cm3": [1e+18, 1e+19, 1e+20, 1e+21], "seebeck_coefficient_microvolt_per_K": {"300 K": [-515, -322, -164, -62], "600 K": [-650, -453, -266, -110], "900 K": [-715, -517, -322, -145]}, "seebeck_coefficient_with_scattering_by_density_of_states_microvolt_per_K": {"300 K": [-424, -231, -66, -25], "600 K": [-541, -344, -160, -46], "900 K": [-616, -418, -227, -76]}, "seebeck_coefficient_by_axis_microvolt_per_K": {"best conducting": {"300 K": [-526, -333, -175, -66], "600 K": [-661, -463, -274, -110], "900 K": [-717, -519, -324, -139]}, "second": {"300 K": [-504, -313, -163, -49], "600 K": [-646, -449, -260, -106], "900 K": [-718, -520, -325, -156]}, "third": {"300 K": [-489, -291, -111, -57], "600 K": [-598, -401, -218, -116], "900 K": [-693, -496, -306, -166]}}, "conductivity_over_relaxation_time_1e18_per_ohm_m_s": {"300 K": [0.031, 0.31, 2.8, 20], "600 K": [0.024, 0.24, 2.3, 18], "900 K": [0.019, 0.19, 1.9, 16]}, "conductivity_over_relaxation_time_by_axis_1e18_per_ohm_m_s": {"best conducting": {"300 K": [0.057, 0.57, 5.5, 45], "600 K": [0.049, 0.49, 4.7, 39], "900 K": [0.04, 0.4, 4.0, 33]}, "second": {"300 K": [0.02, 0.2, 1.9, 12], "600 K": [0.015, 0.15, 1.5, 11], "900 K": [0.012, 0.12, 1.2, 9.7]}, "third": {"300 K": [0.015, 0.15, 1.1, 3.8], "600 K": [0.0082, 0.081, 0.69, 3.8], "900 K": [0.0055, 0.054, 0.51, 3.8]}}, "fermi_level_above_the_conduction_band_bottom_eV": {"300 K": [-0.08, -0.02, 0.06, 0.19], "600 K": [-0.25, -0.13, 0.0, 0.17], "900 K": [-0.44, -0.26, -0.08, 0.14]}, "conductivity_mass_in_electron_masses": {"300 K": [0.91, 0.92, 1.0, 1.4], "600 K": [1.2, 1.2, 1.2, 1.6], "900 K": [1.5, 1.5, 1.5, 1.8]}, "seebeck_mass_in_electron_masses": {"300 K": [1.2, 1.2, 1.5, 2.1], "600 K": [1.7, 1.7, 1.8, 2.0], "900 K": [1.9, 1.9, 1.9, 1.9]}, "highest_power_factor_over_relaxation_time_1e10_W_per_m_K2_s": {"300 K": 9.6, "600 K": 24, "900 K": 33}, "doping_at_that_power_factor_per_cm3": {"300 K": 4e+20, "600 K": 5e+20, "900 K": 7e+20}, "seebeck_coefficient_at_that_power_factor_microvolt_per_K": {"300 K": -102, "600 K": -148, "900 K": -169}, "gap_of_these_bands_eV": 2.83}, "ground_state": {"method": "r²SCAN+rVV10", "program": "dft", "energy_above_hull_meV_per_atom": 11, "magnetic_order": "none"}, "notes_on_the_results": {"notes": ["The bands have a gap of 2.83 eV, against a gap of 2.83 eV without spin–orbit coupling.", "Within 0.3 eV of their bottom, the conduction bands have minima at the zone-boundary point k = (0.5, 0, 0) (one valley), at the zone-boundary point k = (0, 0, 0.5) (one valley, 0.09 eV higher) and at a point near k = (0.35, 0, 0.06) (2 valleys, 0.15 eV higher). Here k is in the reciprocal axes of the conventional cell. Valleys with a barrier of under 15 meV between them count as one."]}, "run_times": {"this_property": ["r²SCAN single point (14 atoms, 24 k-points): 12 s on 4 vCPUs (AMD EPYC).", "r²SCAN single point (14 atoms, 120 k-points): 11 s on 16 vCPUs (AMD EPYC).", "r²SCAN single point with band energies (14 atoms, 24 k-points, bands at 87 k-points): 19 s on 16 vCPUs (AMD EPYC).", "r²SCAN single point with band energies, 2 runs (14 atoms, 24 k-points): 15 s (bands at 11 k-points) and 23 s (bands at 38 k-points) on 4 vCPUs (AMD EPYC).", "r²SCAN+SOC single point with band energies, 3 runs (14 atoms, 24 k-points): from 26 s (bands at 39 k-points) to 83 s (bands at 225 k-points) on 16 vCPUs, summing to 2.7 min.", "BoltzTraP2, band interpolation and Boltzmann transport (14 atoms, 12 bands, 364 irreducible k-points): 5 s on 4 vCPUs (AMD EPYC).", "BoltzTraP2, band interpolation and search for valleys (14 atoms, 12 bands, 364 irreducible k-points): 3 s on 4 vCPUs (AMD EPYC).", "Together these used 55 vCPU-minutes."]}}